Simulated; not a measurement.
{"title": "Diffusion of Ta through C49 TiSi₂, by Ti vacancies", "series": ["Guests in C49 TiSi₂, on the Ti site", "Ta in silicides, on a metal's site"], "method": "Plane-wave PAW DFT in our DFT code, in a neutral periodic cell of the ideal crystal, of fixed size, at 0 K, with no zero-point energy or spin–orbit coupling. The learned potential PET-OMat-S 1.0 proposed starting structures, and gives none of the values. r²SCAN relaxed them with quicker settings: a 2×2×2 k-mesh, a smearing of 0.2 eV, coarser grids, larger cores for a host's late metals, and plane waves that fade out around 390 eV. r²SCAN's energies are single points at those structures, on a 5×5×5 mesh (interpolated from a coarser one) with that cutoff at 390 eV and a search for lower electronic and magnetic states, and are extrapolated from a smearing of 0.1 eV to none. PBEsol, RPBE and optB86b-vdW gave single points on the coarse mesh, with spin only where r²SCAN has moments and with those structures stretched to each one's own lattice, and take r²SCAN's correction for the mesh. Tantalum has 13 valence electrons.", "search": "The potential found 14 forms and tried 69 paths between them. r²SCAN then made 23 relaxations, screened the saddles that could matter by single points, and made 17 climbing-image elastic bands, from bent starts. No saddle's vibrations were calculated. The search allows one vacancy, within 6.0 Å of the guest, and at most one host atom on a wrong site, so it leaves out clusters of vacancies. This is diffusion through the perfect lattice, while in a real film grain boundaries are often much faster.", "definitions": "The migration barrier is the highest saddle of the lowest path found on which the guest can travel without end, over the defect's lowest form. The pair has to travel as a whole, so the vacancy must also get round the guest, or leave it and come back. A binding energy is positive where the two attract. The activation energies are the highest saddle over the lone guest on its site, with and without the cost of making the vacancy, and hold at low temperature while few guests are paired. But where a vacancy costs less than the binding energy, most guests on these sites are paired in equilibrium, so the one with equilibrium vacancies counts from the pair, and equals the migration barrier. Clusters aren't allowed for. A guest that prefers another sort of site has to pay that difference too. A removed host atom goes to a reservoir at either of two limits. Each is where the host meets that pure element (hexagonal close-packed Ti; diamond-cubic Si) or, if that comes first, where the other element's vacancies cost nothing. Each method has its own limits, which are named as in r²SCAN. These are outer bounds, which ignore antisites, the host's other compounds and any that the guest would form. A relaxation volume is by how much the defect would swell the crystal at a fixed shape (which the bulk modulus also assumes), and directions are on the conventional cell's three axes.", "known_errors": "Against measurements, the main method's activation energies with equilibrium vacancies, taken at a pure element's chemical potential or midway between the two and not at these records' narrower limits, were 51% off on average (2.25 eV, and at worst 101% too high, for Mo in MoSi₂) for 10 cases in TiC, ZrC, NbC, NiAl, MoSi₂, TiSi₂, CoSi₂ and TiN, and 9 were too high. That misses our mark for the values. The other functionals erred alike. The cell's size and the search's limits explain a part. The rest, which wasn't tested, is probably that real samples are off stoichiometry, and diffuse by clusters of defects or along boundaries. So diffusion in a real film may be many decades faster. The barrier wasn't checked apart from the other terms. In tests, a final mesh 1.6 times as dense moved 9 barriers by 0.01 eV on average (0.4% of their size, and 0.03 eV at most), and 21 vacancies' formation energies by 0.03 eV on average (1.4% of their size, and 0.13 eV at most). Cells of twice the size moved 14 barriers by 0.09 eV on average (3.0% of their size, and 0.39 eV at most), and 12 vacancies' formation energies by 0.07 eV on average (2.3% of their size, and 0.29 eV at most). VASP in our DFT code's place moved 7 barriers by 0.01 eV on average (0.3% of their size, and 0.02 eV at most), and 4 vacancies' formation energies by 0.01 eV on average (0.3% of their size, and 0.02 eV at most). The search can miss a lower path or form. Of 53 routes that a test searched again, twice as hard and with other potentials, 4 ended with a saddle or a resting form over 0.1 eV lower, and 2 with one that much higher, by up to 23% of the barrier. Binding energies are less sure in proportion. The denser mesh moved 7 of them by 0.03 eV on average (9% of their size, and 0.06 eV at most), and the larger cells moved 10 by 0.04 eV (10%, and 0.14 eV at most).", "doubts": ["Some of these results are doubtful; see the notes after them."], "host": {"name": "C49 TiSi₂", "structure": "ZrSi₂ type (C49)", "space_group": "Cmcm (63)", "r²SCAN lattice constants, Å": [3.527, 13.514, 3.565], "r²SCAN bulk modulus, GPa": 139, "supercell": "120 sites, at least 13.2 Å from their images", "formation energy, eV per atom": {"r²SCAN": -0.55, "PBEsol": -0.67, "RPBE": -0.52, "optB86b-vdW": -0.57}, "r²SCAN mean Bader charges, e": {"Ti": 1.25, "Si": -0.62}, "r²SCAN chemical potentials, in eV from the pure elements'": {"Ti-rich (where Si vacancies cost nothing)": {"Ti": -0.25, "Si": -0.71}, "Si-rich": {"Ti": -1.66, "Si": 0.0}}}, "values": {"migration barrier, eV": {"r²SCAN": 5.53, "PBEsol": 5.69, "RPBE": 5.11, "optB86b-vdW": 5.32}, "vacancy's formation energy, eV": {"against pure Ti": {"r²SCAN": 2.93, "PBEsol": 2.94, "RPBE": 2.59, "optB86b-vdW": 2.79}, "Ti-rich (where Si vacancies cost nothing)": {"r²SCAN": 2.69, "PBEsol": 2.94, "RPBE": 2.4, "optB86b-vdW": 2.79}, "Si-rich": {"r²SCAN": 1.27, "PBEsol": 0.93, "RPBE": 1.03, "optB86b-vdW": 1.09}}, "activation energy with equilibrium vacancies, eV": {"Ti-rich (where Si vacancies cost nothing)": {"r²SCAN": 8.04, "PBEsol": 8.47, "RPBE": 7.35, "optB86b-vdW": 7.95}, "Si-rich": {"r²SCAN": 6.62, "PBEsol": 6.46, "RPBE": 5.98, "optB86b-vdW": 6.26}}, "binding energy of the lowest pair, eV": {"r²SCAN": 0.18, "PBEsol": 0.16, "RPBE": 0.16, "optB86b-vdW": 0.15}, "activation energy at a fixed concentration of vacancies, eV": {"r²SCAN": 5.35, "PBEsol": 5.53, "RPBE": 4.95, "optB86b-vdW": 5.16}, "r²SCAN binding energy of a pair 4.69 Å apart, partly with the quicker settings, eV": 0.04, "the path's highest hop that moves the guest": {"in which": "an atom of Si moves 2.96 Å and the guest moves 2.26 Å", "its top over the lowest pair, eV": {"r²SCAN": 4.74, "PBEsol": 4.48, "RPBE": 4.17, "optB86b-vdW": 4.33}}, "directions": "That barrier is for travel along [1 0 0] or any equivalent. A vacancy that goes further than 6.0 Å from the guest wasn't tried, and might open more directions at that barrier.", "migration barrier within the (0 1 0) plane or any equivalent (an upper bound), eV": {"r²SCAN": 6.03, "PBEsol": 5.74, "RPBE": 5.46, "optB86b-vdW": 5.64}, "migration barrier in all three dimensions (an upper bound), eV": {"r²SCAN": 7.39, "PBEsol": 7.63, "RPBE": 6.8, "optB86b-vdW": 7.14}, "agreement": "r²SCAN, PBEsol, RPBE and optB86b-vdW put the migration barrier from 5.11 to 5.69 eV, a spread of 10% of r²SCAN's value."}, "rates": {"about": "Each is log₁₀ of a rate in s⁻¹, as ν exp(−E/kT) with that functional's energy. ν is 6.7 THz, the frequency in a sine-shaped well of the limiting hop's r²SCAN height, length and mass. That leaves out the entropy and the number of equivalent hops, which can add two or more decades, and an error of 0.1 eV is 0.75 decades at 400 °C.", "one pair's passages over the highest saddle": {"100 °C": {"r²SCAN": -61.8, "PBEsol": -64.0, "RPBE": -56.2, "optB86b-vdW": -59.0}, "400 °C": {"r²SCAN": -28.6, "PBEsol": -29.8, "RPBE": -25.4, "optB86b-vdW": -27.0}, "800 °C": {"r²SCAN": -13.1, "PBEsol": -13.9, "RPBE": -11.2, "optB86b-vdW": -12.1}}}, "the lowest form, in r²SCAN": {"form": "The guest is on a site of Ti, 0.01 Å from its centre. Empty site: Ti (3.3 Å from the guest).", "guest's nearest atoms' distances, Å": {"Si": [2.59, 2.59, 2.61, 2.61, 2.66, 2.68, 2.68, 2.69, 2.86, 2.86], "Ti": [3.33]}, "guest's Bader charge, e": 0.98, "guest's Bader volume, Å³": 14.2, "guest's moment, μB": 0.0, "relaxation volume, Å³": -3.8, "atoms around the guest (x y z from it, Å)": "Si -1.79 0.69 1.74; Si 1.79 0.69 1.74; Si -1.75 0.72 -1.80; Si 1.75 0.72 -1.80; Si 0.00 -1.99 1.77; Si -1.78 -2.01 -0.02; Si 1.78 -2.01 -0.02; Si 0.00 -1.99 -1.81; Si -1.66 2.33 -0.07; Si 1.66 2.33 -0.07; Ti 0.00 2.80 1.79"}, "the highest saddle, in r²SCAN": {"on a hop in which": "an atom of Ti moves 3.49 Å", "that atom's nearest atoms' distances, Å": {"Si": [2.24, 2.27, 2.41, 2.66, 2.68, 2.78]}, "guest's nearest atoms' distances, Å": {"Si": [2.59, 2.6, 2.6, 2.63, 2.66, 2.67, 2.67, 2.69, 2.85, 3.02], "Ti": [3.36]}, "guest's Bader charge, e": 0.98, "guest's Bader volume, Å³": 14.3, "guest's moment, μB": 0.0, "relaxation volume, Å³": 12.6, "atoms around the guest (x y z from it, Å)": "Si -1.78 0.75 1.73; Si 1.78 0.71 1.75; Si 1.74 0.71 -1.79; Si -1.76 0.81 -1.78; Si 0.01 -1.97 1.79; Si 1.77 -2.00 -0.03; Si -1.77 -2.00 0.00; Si 0.01 -2.00 -1.80; Si 1.62 2.34 -0.07; Si -1.76 2.45 -0.11; Ti 0.00 2.83 1.81"}, "path": {"about": "Energies here are r²SCAN's with the quicker settings, over form A, which is the lowest with the final ones. These hops can be repeated without end, and each round advances the guest by 3.53 Å along [1 0 0] on average.", "forms": {"A": {"energy, eV": 0.0, "form": "The guest is on a site of Ti, 0.01 Å from its centre. Empty site: Ti (3.3 Å from the guest)."}, "B": {"energy, eV": 0.09, "form": "The guest is on a site of Ti, 0.03 Å from its centre. Empty site: Ti (4.9 Å from the guest)."}, "C": {"energy, eV": 0.07, "form": "The guest is on a site of Ti, 0.02 Å from its centre. Empty site: Ti (3.5 Å from the guest)."}, "D": {"energy, eV": 3.84, "form": "The guest is on a site of Si, 0.69 Å from its centre. Empty or shared site: Ti (2.3 Å from the guest). An atom of Si (2.6 Å from the guest) stands on a site of Ti."}, "E": {"energy, eV": 3.91, "form": "The guest lies off the sites, 0.7 Å from the nearest. Empty or shared sites: Ti (2.2 Å from the guest), Ti (2.2 Å from the guest), Si (3.1 Å from the guest). An atom of Si (2.6 Å from the guest) lies off the sites, 2.45 Å from an atom of Si. An atom of Si (2.6 Å from the guest) lies off the sites, 2.44 Å from an atom of Si."}}, "hops": [{"from": "A", "to": "B", "in which": "an atom of Ti moves 3.49 Å", "top, eV": 5.49}, {"from": "B", "to": "C", "in which": "an atom of Ti moves 3.32 Å", "top, eV": 5.09}, {"from": "C", "to": "D", "in which": "an atom of Si moves 2.96 Å and the guest moves 2.26 Å", "top, eV": 4.68}, {"from": "D", "to": "E", "in which": "an atom of Si moves 1.21 Å", "top, eV": 4.02}, {"from": "E", "to": "D", "in which": "an atom of Si moves 1.21 Å", "top, eV": 4.02}, {"from": "D", "to": "C", "in which": "an atom of Si moves 2.96 Å and the guest moves 2.26 Å", "top, eV": 4.68}, {"from": "C", "to": "B", "in which": "an atom of Ti moves 3.32 Å", "top, eV": 5.09}, {"from": "B", "to": "A", "in which": "an atom of Ti moves 3.49 Å", "top, eV": 5.49}]}, "notes_on_the_results": {"doubts": ["A host atom's hop limits the path, and atoms can take wrong sites well under its top. Cycles with two host atoms on wrong sites weren't tried, so the barrier is an upper bound."]}, "run_times": ["r²SCAN relaxation of the perfect supercell, in our DFT code (120 atoms): 64 s on 16 vCPUs (AMD EPYC).", "r²SCAN single points at the full cutoff, on the fine mesh with a search for lower electronic states, and on the coarse mesh, in our DFT code, 10 runs (119 to 120 atoms): 26 to 34 s each on one H100.", "single points in PBEsol, RPBE, optB86b-vdW, in our DFT code, 4 runs (119 to 120 atoms): 10 to 39 s each on one H100.", "relaxations of a reference crystal or molecule in each functional, in our DFT code, 8 runs (1 to 8 atoms): 5 to 69 s each on 8 vCPUs (AMD EPYC).", "a search for forms and paths with the learned potential PET-OMat-S 1.0, which only proposes structures (119 atoms): 1,645 s on 8 vCPUs (AMD EPYC).", "a stretch of the search for the lowest path, which is many r²SCAN relaxations and elastic bands, in our DFT code (119 atoms): 532 s on one H100.", "a search for single sites' forms with the learned potential PET-OMat-S 1.0, which only proposes structures, 2 runs (119 to 120 atoms): 53 to 320 s each on 4 vCPUs (AMD EPYC, Intel Xeon).", "r²SCAN relaxations of one site, in our DFT code, 2 runs (119 to 120 atoms): 145 to 164 s each on 8 vCPUs (AMD EPYC)."]}